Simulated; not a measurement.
{"material": "PtZn on Si(111)", "family": "metallic compounds on silicon and germanium", "design": {"semiconductor": "Si", "face": "(111)", "contact": "PtZn"}, "name": "PtZn on Si(111)", "semiconductor": "Si", "semiconductor_face": "(111)", "contact": "PtZn", "contact_structure": "relaxed from COD 1522602", "contact_space_group": "P4/mmm", "spin": "none, so any magnetic order is left out", "terminating_element": null, "segregated_element": null, "method": "Periodic cells of alternating semiconductor and contact, each with two interfaces and its own orientation of the contact, which takes the strain. The learned potential PET-MAD chose each cell's endings and arrangement. Our DFT code then relaxed all but the semiconductor's middle in r²SCAN (PAW, 480 eV). A barrier joins r²SCAN's Fermi level to the bulk's HSE06 band edges through the electrostatic potential in that middle, with spin–orbit coupling in the valence edge. It and the interface energy are means of the cell's two interfaces. The interface energy is against the bulk semiconductor and the strained contact, whose strain energy is the learned potential's, at the chemical potentials given, which are in the middle of any range that is left free, and against the pure element for any added atoms. That with no reservoir has each cell at the potentials that favour it least, of those that the two crystals allow. A relaxation has settled once its forces are under 0.12 eV/Å and the next step promises under 0.03 eV, or once they are under 0.35 eV/Å and two steps have gained under 0.03 eV.", "check_against_measurements": {"summary": "This method failed its comparison with measurements on such contacts. Against published barriers of 12 compound contacts on Si and Ge, half of them sputtered nitrides and most with one reading, it was 0.30 eV off (root mean square). The difference between two contacts was 0.36 eV off, which is worse than the 0.26 eV of predicting none, and had the right sign in only 7 of 18 pairs that differ by 0.2 eV or more. Three of the nitrides, including the worst miss, had an amorphous layer at the interface, which the calculation lacks, but it fails without them too. SiGe and interface energies are unchecked. So these values are this method's, and aren't known to be a real contact's.", "properties": {}}, "notes": ["every interface is clean and at 0 K; the search lets the outer 3 to 4 Å of each crystal mix, which for a reactive metal can take up most or all of the contact, as that may be only 11 Å thick", "the search is short and can miss the lowest arrangement, and the barriers have no image lowering or band bending", "the k-mesh is shifted to leave out the zone's centre, so states at a band's very edge aren't sampled; a negative barrier means that the Fermi level lies in the band, and its size is rough", "VASP supplied the band edges' small steps from the k-mesh to the true extrema, and the spin–orbit shift"], "caution": "Some of these results are doubtful; see the notes after them.", "electron_barrier_eV": 0.49, "hole_barrier_eV": 0.63, "hse06_band_gap_eV": 1.12, "interface_energy_J_per_m2": 0.03, "interface_energy_with_no_reservoir_J_per_m2": 0.77, "values_are": "means over the cells", "cells_without_a_result": 0, "barrier_standard_error_eV": 0.08, "barrier_standard_error_is": "from the 0.14 eV by which such a contact's cells usually scatter", "chemical_potentials_against_the_elements_eV": {"Si": 0.0, "Pt": -0.63, "Zn": -0.63}, "cells": [{"contact_face": "(100)", "contact_strains_percent": [1.1, -4.1], "area_angstrom2": 38.4, "formula": "Pt22Si42Zn16", "electron_barrier_eV": 0.46, "hole_barrier_eV": 0.66, "interface_energy_J_per_m2": 0.16, "depth_of_the_deepest_atom_whose_bonding_differs_from_the_bulks_angstrom": 3.8, "k_mesh": [6, 6, 1], "largest_force_eV_per_angstrom": 0.102, "relaxation_settled": true, "thickest_mixed_layer_angstrom": 0.7, "contact_atoms": 38, "contact_atoms_over_3.6_angstrom_from_the_semiconductors": 20, "structure_from_the_learned_potential": {"lattice_angstrom": [[0.0, 6.662, 0.0], [-5.77, -3.331, 0.0], [0.959, -0.163, 35.451]], "species": ["Pt", "Pt", "Pt", "Pt", "Zn", "Zn", "Zn", "Zn", "Pt", "Pt", "Pt", "Pt", "Si", "Si", "Si", "Pt", "Si", "Si", "Si", "Si", "Si", "Si", "Si", "Si", "Si", "Si", "Si", "Si", "Si", "Si", "Si", "Si", "Si", "Si", "Si", "Si", "Si", "Si", "Si", "Si", "Si", "Si", "Si", "Si", "Si", "Si", "Si", "Si", "Si", "Si", "Si", "Si", "Pt", "Si", "Si", "Si", "Pt", "Pt", "Pt", "Pt", "Zn", "Zn", "Zn", "Zn", "Pt", "Pt", "Pt", "Pt", "Zn", "Zn", "Zn", "Zn", "Pt", "Pt", "Pt", "Pt", "Zn", "Zn", "Zn", "Zn"], "cartesian_positions_angstrom": [[-5.271, 1.793, -14.786], [-2.422, 1.794, -14.786], [-2.42, 5.027, -14.784], [-5.275, -1.635, -14.782], [-3.846, 0.057, -13.443], [-0.945, 0.087, -13.4], [-0.982, 3.42, -13.394], [-3.848, 3.444, -13.136], [-5.283, 1.567, -11.744], [-2.402, 1.566, -11.741], [-5.359, -1.327, -11.663], [-2.325, -1.327, -11.662], [-0.539, 0.074, -10.625], [-1.376, 3.404, -10.624], [-3.844, 0.108, -10.471], [-3.845, 3.547, -9.916], [-0.039, -0.0, -8.303], [-1.875, 3.332, -8.3], [-3.841, 0.097, -8.157], [-3.843, -2.161, -7.547], [-0.02, 4.499, -7.432], [-1.892, 1.168, -7.432], [-1.923, 1.11, -5.104], [-3.846, -2.221, -5.104], [0.0, 4.442, -5.104], [0.0, 2.221, -4.318], [-1.923, -1.11, -4.318], [-3.846, 2.221, -4.318], [0.0, 2.221, -1.963], [-1.923, -1.11, -1.963], [-3.846, 2.221, -1.963], [-3.846, 0.0, -1.178], [0.0, 6.662, -1.178], [-1.923, 3.331, -1.178], [-3.846, 0.0, 1.178], [0.0, 6.662, 1.178], [-1.923, 3.331, 1.178], [-1.923, 1.11, 1.963], [-3.846, -2.221, 1.963], [0.0, 4.442, 1.963], [-1.923, 1.11, 4.318], [-3.846, -2.221, 4.318], [0.0, 4.442, 4.318], [0.0, 2.221, 5.104], [-1.923, -1.11, 5.104], [-3.846, 2.221, 5.104], [-1.959, 5.499, 7.432], [-3.827, 2.166, 7.431], [-0.013, 2.163, 7.546], [-5.778, 3.236, 8.156], [-3.815, 0.002, 8.302], [-1.975, 3.336, 8.303], [-5.774, -0.222, 9.915], [-5.775, 3.231, 10.471], [-3.31, -0.068, 10.625], [-2.469, 3.263, 10.625], [-4.257, -1.997, 11.669], [-1.519, 1.337, 11.67], [-4.332, 1.774, 11.738], [-1.446, 5.105, 11.739], [-5.776, -0.106, 13.14], [-2.911, -0.087, 13.398], [-2.871, 3.243, 13.4], [-5.775, 3.274, 13.447], [-4.346, -1.696, 14.784], [-1.433, 1.633, 14.785], [-1.43, 4.868, 14.786], [-4.35, 1.536, 14.787], [-2.857, -0.081, 16.264], [-2.924, 3.251, 16.251], [-5.771, -0.081, 16.278], [-5.779, 3.249, 16.261], [-4.331, -1.747, 17.726], [-4.331, 1.584, 17.726], [-1.446, 1.597, 17.724], [-1.446, 4.902, 17.728], [-2.884, -0.081, 19.193], [-2.894, 3.249, 19.176], [-5.74, -0.083, 19.203], [-5.807, 3.249, 19.19]]}, "structure_relaxed_in_r2scan": {"lattice_angstrom": [[0.0, 6.662, 0.0], [-5.77, -3.331, 0.0], [0.956, -0.175, 35.442]], "species": ["Pt", "Pt", "Pt", "Pt", "Zn", "Zn", "Zn", "Zn", "Pt", "Pt", "Pt", "Pt", "Si", "Si", "Si", "Pt", "Si", "Si", "Si", "Si", "Si", "Si", "Si", "Si", "Si", "Si", "Si", "Si", "Si", "Si", "Si", "Si", "Si", "Si", "Si", "Si", "Si", "Si", "Si", "Si", "Si", "Si", "Si", "Si", "Si", "Si", "Si", "Si", "Si", "Si", "Si", "Si", "Pt", "Si", "Si", "Si", "Pt", "Pt", "Pt", "Pt", "Zn", "Zn", "Zn", "Zn", "Pt", "Pt", "Pt", "Pt", "Zn", "Zn", "Zn", "Zn", "Pt", "Pt", "Pt", "Pt", "Zn", "Zn", "Zn", "Zn"], "cartesian_positions_angstrom": [[-5.262, 1.799, -14.777], [-2.421, 1.803, -14.774], [-2.419, 5.032, -14.788], [-5.272, -1.634, -14.779], [-3.845, 0.038, -13.435], [-0.925, 0.089, -13.377], [-0.992, 3.447, -13.37], [-3.833, 3.474, -13.074], [-5.24, 1.586, -11.75], [-2.405, 1.547, -11.743], [-5.408, -1.276, -11.618], [-2.305, -1.305, -11.626], [-0.541, 0.089, -10.625], [-1.404, 3.402, -10.618], [-3.848, 0.12, -10.442], [-3.857, 3.547, -9.906], [-0.05, 0.002, -8.301], [-1.879, 3.332, -8.296], [-3.849, 0.113, -8.14], [-3.844, -2.15, -7.556], [-0.028, 4.503, -7.434], [-1.892, 1.172, -7.432], [-1.923, 1.11, -5.104], [-3.846, -2.221, -5.104], [0.0, 4.442, -5.104], [0.0, 2.221, -4.318], [-1.923, -1.11, -4.318], [-3.846, 2.221, -4.318], [0.0, 2.221, -1.963], [-1.923, -1.11, -1.963], [-3.846, 2.221, -1.963], [-3.846, 0.0, -1.178], [0.0, 6.662, -1.178], [-1.923, 3.331, -1.178], [-3.846, 0.0, 1.178], [0.0, 6.662, 1.178], [-1.923, 3.331, 1.178], [-1.923, 1.11, 1.963], [-3.846, -2.221, 1.963], [0.0, 4.442, 1.963], [-1.923, 1.11, 4.318], [-3.846, -2.221, 4.318], [0.0, 4.442, 4.318], [0.0, 2.221, 5.104], [-1.923, -1.11, 5.104], [-3.846, 2.221, 5.104], [-1.956, 5.492, 7.433], [-3.82, 2.161, 7.434], [-0.004, 2.152, 7.557], [-5.768, 3.22, 8.14], [-3.797, 0.0, 8.302], [-1.969, 3.333, 8.298], [-5.762, -0.217, 9.904], [-5.77, 3.217, 10.442], [-3.306, -0.085, 10.627], [-2.446, 3.263, 10.62], [-4.212, -2.049, 11.623], [-1.538, 1.311, 11.633], [-4.374, 1.752, 11.746], [-1.445, 5.12, 11.742], [-5.785, -0.136, 13.076], [-2.924, -0.085, 13.378], [-2.857, 3.22, 13.374], [-5.773, 3.295, 13.438], [-4.347, -1.692, 14.782], [-1.43, 1.634, 14.79], [-1.428, 4.864, 14.776], [-4.357, 1.536, 14.779], [-2.854, -0.079, 16.244], [-2.924, 3.246, 16.243], [-5.775, -0.082, 16.272], [-5.775, 3.245, 16.251], [-4.331, -1.75, 17.722], [-4.331, 1.581, 17.722], [-1.44, 1.582, 17.725], [-1.452, 4.91, 17.719], [-2.888, -0.083, 19.194], [-2.888, 3.244, 19.172], [-5.739, -0.084, 19.202], [-5.808, 3.241, 19.202]]}}, {"contact_face": "(001)", "contact_strains_percent": [5.0, -4.7], "area_angstrom2": 89.7, "formula": "Pt54Si98Zn44", "electron_barrier_eV": 0.55, "hole_barrier_eV": 0.57, "interface_energy_J_per_m2": -0.11, "k_mesh": [4, 2, 1], "largest_force_eV_per_angstrom": 0.105, "relaxation_settled": true, "thickest_mixed_layer_angstrom": 0.0, "contact_atoms": 98, "contact_atoms_over_3.6_angstrom_from_the_semiconductors": 61, "structure_from_the_learned_potential": {"lattice_angstrom": [[0.0, 6.662, 0.0], [-13.463, -3.331, 0.0], [-4.467, -3.285, 37.714]], "species": ["Zn", "Zn", "Zn", "Zn", "Zn", "Zn", "Zn", "Zn", "Zn", "Zn", "Zn", "Pt", "Pt", "Pt", "Pt", "Pt", "Pt", "Pt", "Pt", "Pt", "Pt", "Si", "Si", "Si", "Si", "Si", "Si", "Si", "Si", "Si", "Si", "Si", "Si", "Si", "Si", "Si", "Si", "Si", "Si", "Si", "Si", "Si", "Si", "Si", "Si", "Si", "Si", "Si", "Si", "Si", "Si", "Si", "Si", "Si", "Si", "Si", "Si", "Si", "Si", "Si", "Si", "Si", "Si", "Si", "Si", "Si", "Si", "Si", "Si", "Si", "Si", "Si", "Si", "Si", "Si", "Si", "Si", "Si", "Si", "Si", "Si", "Si", "Si", "Si", "Si", "Si", "Si", "Si", "Si", "Si", "Si", "Si", "Si", "Si", "Si", "Si", "Si", "Si", "Si", "Si", "Si", "Si", "Si", "Si", "Si", "Si", "Si", "Si", "Si", "Si", "Si", "Si", "Si", "Si", "Si", "Si", "Si", "Si", "Si", "Pt", "Pt", "Pt", "Pt", "Pt", "Pt", "Pt", "Pt", "Pt", "Pt", "Pt", "Zn", "Zn", "Zn", "Zn", "Zn", "Zn", "Zn", "Zn", "Zn", "Zn", "Zn", "Pt", "Pt", "Pt", "Pt", "Pt", "Pt", "Pt", "Pt", "Pt", "Pt", "Pt", "Zn", "Zn", "Zn", "Zn", "Zn", "Zn", "Zn", "Zn", "Zn", "Zn", "Zn", "Pt", "Pt", "Pt", "Pt", "Pt", "Pt", "Pt", "Pt", "Pt", "Pt", "Pt", "Zn", "Zn", "Zn", "Zn", "Zn", "Zn", "Zn", "Zn", "Zn", "Zn", "Zn", "Pt", "Pt", "Pt", "Pt", "Pt", "Pt", "Pt", "Pt", "Pt", "Pt", "Pt"], "cartesian_positions_angstrom": [[-3.157, 1.638, -13.826], [-8.002, -0.653, -13.714], [-6.846, 3.227, -13.714], [-4.431, 4.361, -13.712], [-13.025, 3.288, -13.618], [-11.796, 0.649, -13.613], [-0.762, 2.76, -13.67], [-5.605, 0.617, -13.708], [-1.988, 5.498, -13.634], [-9.258, 1.962, -13.55], [-10.415, -2.095, -13.403], [-12.476, -1.503, -11.917], [-9.838, 0.01, -11.88], [-11.349, 2.438, -11.656], [-1.742, 0.808, -11.71], [-7.998, 4.552, -11.646], [-0.417, 4.463, -11.628], [-4.338, 2.158, -11.634], [-7.226, 1.962, -11.483], [-3.315, 4.751, -11.497], [-5.708, -0.45, -11.429], [-5.761, 3.855, -10.721], [-2.02, 2.935, -10.696], [-9.318, 2.925, -10.647], [-11.822, 0.327, -10.57], [-13.31, 3.297, -10.572], [-7.897, -0.056, -10.48], [-3.656, 0.189, -10.479], [-5.763, 3.409, -8.348], [-1.938, 3.276, -8.319], [-9.565, 3.286, -8.298], [-11.573, 0.017, -8.246], [-13.433, 3.316, -8.228], [-7.727, -0.012, -8.167], [-3.816, 0.031, -8.168], [-11.497, -2.235, -7.502], [-5.779, 1.168, -7.494], [-3.834, 4.433, -7.478], [-0.039, 4.419, -7.465], [-7.681, 4.42, -7.447], [-9.648, 1.108, -7.436], [-1.882, 1.111, -7.428], [-7.693, 4.442, -5.104], [-3.846, 4.442, -5.104], [-5.77, 1.11, -5.104], [0.0, 4.442, -5.104], [-1.923, 1.11, -5.104], [-9.616, 1.11, -5.104], [-11.539, -2.221, -5.104], [-5.77, -1.11, -4.318], [-1.923, 5.552, -4.318], [-3.846, 2.221, -4.318], [-11.539, 2.221, -4.318], [0.0, 2.221, -4.318], [-7.693, 2.221, -4.318], [-9.616, -1.11, -4.318], [-5.77, -1.11, -1.963], [-1.923, 5.552, -1.963], [-3.846, 2.221, -1.963], [-11.539, 2.221, -1.963], [0.0, 2.221, -1.963], [-7.693, 2.221, -1.963], [-9.616, -1.11, -1.963], [-3.846, 0.0, -1.178], [0.0, 6.662, -1.178], [-1.923, 3.331, -1.178], [-9.616, 3.331, -1.178], [-11.539, 0.0, -1.178], [-5.77, 3.331, -1.178], [-7.693, 0.0, -1.178], [-3.846, 0.0, 1.178], [0.0, 6.662, 1.178], [-1.923, 3.331, 1.178], [-9.616, 3.331, 1.178], [-11.539, 0.0, 1.178], [-5.77, 3.331, 1.178], [-7.693, 0.0, 1.178], [-1.923, 1.11, 1.963], [-11.539, -2.221, 1.963], [0.0, 4.442, 1.963], [-7.693, 4.442, 1.963], [-9.616, 1.11, 1.963], [-3.846, 4.442, 1.963], [-5.77, 1.11, 1.963], [-1.923, 1.11, 4.318], [-11.539, -2.221, 4.318], [0.0, 4.442, 4.318], [-7.693, 4.442, 4.318], [-9.616, 1.11, 4.318], [-3.846, 4.442, 4.318], [-5.77, 1.11, 4.318], [0.0, 2.221, 5.104], [-9.616, -1.11, 5.104], [-11.539, 2.221, 5.104], [-5.77, -1.11, 5.104], [-7.693, 2.221, 5.104], [-1.923, 5.552, 5.104], [-3.846, 2.221, 5.104], [-9.647, -1.116, 7.414], [-3.86, 2.213, 7.454], [-1.89, 5.532, 7.466], [-7.738, 2.287, 7.452], [-11.516, 2.255, 7.471], [-5.761, -1.157, 7.478], [-13.482, -1.165, 7.509], [-7.721, 0.027, 8.063], [-11.548, 0.013, 8.178], [-3.827, -0.014, 8.217], [-1.942, 3.319, 8.281], [-5.792, 3.262, 8.321], [-9.639, 3.409, 8.364], [-13.43, 3.255, 8.376], [-7.842, 0.103, 10.343], [-11.476, 0.019, 10.499], [-3.728, 0.076, 10.552], [-2.047, 3.455, 10.645], [-5.91, 2.869, 10.678], [-9.628, 3.856, 10.758], [-13.214, 2.887, 10.774], [-7.307, 4.69, 11.35], [-1.14, 1.444, 11.528], [-1.97, 5.592, 11.542], [-5.897, 0.486, 11.529], [-3.772, 2.185, 11.572], [-4.593, 4.752, 11.582], [-8.155, 2.106, 11.574], [-10.984, 2.049, 11.73], [-9.571, -0.47, 11.786], [-11.864, -2.005, 11.746], [-13.328, 0.534, 11.821], [-2.699, 0.762, 13.598], [-10.136, 3.82, 13.699], [-6.43, 2.219, 13.639], [-11.362, -0.062, 13.724], [-12.564, 2.587, 13.753], [-5.195, -0.53, 13.755], [-3.939, 3.526, 13.772], [-0.251, 2.02, 13.797], [-8.934, 1.105, 13.794], [-7.689, -1.616, 13.791], [-1.489, 4.674, 13.854], [-8.26, 3.045, 15.385], [-7.033, 0.322, 15.431], [-5.816, 4.211, 15.414], [-10.72, 1.87, 15.498], [-9.51, -0.878, 15.409], [-13.133, 0.621, 15.502], [-11.926, -2.109, 15.459], [-2.135, 2.709, 15.452], [-0.93, 0.048, 15.42], [-4.572, 1.498, 15.328], [-3.361, 5.484, 15.422], [-7.65, -1.647, 17.162], [-6.401, 2.261, 17.157], [-5.198, -0.449, 17.155], [-10.081, 3.83, 17.188], [-8.858, 1.07, 17.182], [-12.568, 2.631, 17.196], [-11.298, -0.136, 17.208], [-1.542, 4.721, 17.168], [-0.298, 1.983, 17.194], [-3.981, 3.476, 17.151], [-2.772, 0.77, 17.17], [-8.246, 3.043, 18.878], [-7.009, 0.292, 18.901], [-5.792, 4.231, 18.883], [-10.718, 1.864, 18.891], [-9.475, -0.89, 18.929], [-13.174, 0.65, 18.885], [-11.943, -2.08, 18.935], [-2.147, 2.742, 18.885], [-0.934, 0.034, 18.911], [-4.569, 1.499, 18.916], [-3.358, 5.452, 18.888], [-7.612, -1.676, 20.62], [-6.399, 2.276, 20.601], [-5.149, -0.503, 20.653], [-10.093, 3.816, 20.618], [-8.871, 1.105, 20.581], [-12.57, 2.612, 20.635], [-11.36, -0.067, 20.61], [-1.535, 4.705, 20.644], [-0.349, 2.019, 20.643], [-3.934, 3.463, 20.644], [-2.74, 0.748, 20.664], [-8.252, 3.021, 22.335], [-7.02, 0.324, 22.306], [-5.77, 4.171, 22.367], [-10.712, 1.892, 22.36], [-9.493, -0.83, 22.279], [-13.19, 0.668, 22.406], [-11.959, -2.028, 22.326], [-2.119, 2.714, 22.472], [-0.925, 0.019, 22.411], [-4.57, 1.465, 22.37], [-3.304, 5.365, 22.452]]}, "structure_relaxed_in_r2scan": {"lattice_angstrom": [[0.0, 6.662, 0.0], [-13.463, -3.331, 0.0], [-4.444, -3.259, 37.672]], "species": ["Zn", "Zn", "Zn", "Zn", "Zn", "Zn", "Zn", "Zn", "Zn", "Zn", "Zn", "Pt", "Pt", "Pt", "Pt", "Pt", "Pt", "Pt", "Pt", "Pt", "Pt", "Si", "Si", "Si", "Si", "Si", "Si", "Si", "Si", "Si", "Si", "Si", "Si", "Si", "Si", "Si", "Si", "Si", "Si", "Si", "Si", "Si", "Si", "Si", "Si", "Si", "Si", "Si", "Si", "Si", "Si", "Si", "Si", "Si", "Si", "Si", "Si", "Si", "Si", "Si", "Si", "Si", "Si", "Si", "Si", "Si", "Si", "Si", "Si", "Si", "Si", "Si", "Si", "Si", "Si", "Si", "Si", "Si", "Si", "Si", "Si", "Si", "Si", "Si", "Si", "Si", "Si", "Si", "Si", "Si", "Si", "Si", "Si", "Si", "Si", "Si", "Si", "Si", "Si", "Si", "Si", "Si", "Si", "Si", "Si", "Si", "Si", "Si", "Si", "Si", "Si", "Si", "Si", "Si", "Si", "Si", "Si", "Si", "Si", "Pt", "Pt", "Pt", "Pt", "Pt", "Pt", "Pt", "Pt", "Pt", "Pt", "Pt", "Zn", "Zn", "Zn", "Zn", "Zn", "Zn", "Zn", "Zn", "Zn", "Zn", "Zn", "Pt", "Pt", "Pt", "Pt", "Pt", "Pt", "Pt", "Pt", "Pt", "Pt", "Pt", "Zn", "Zn", "Zn", "Zn", "Zn", "Zn", "Zn", "Zn", "Zn", "Zn", "Zn", "Pt", "Pt", "Pt", "Pt", "Pt", "Pt", "Pt", "Pt", "Pt", "Pt", "Pt", "Zn", "Zn", "Zn", "Zn", "Zn", "Zn", "Zn", "Zn", "Zn", "Zn", "Zn", "Pt", "Pt", "Pt", "Pt", "Pt", "Pt", "Pt", "Pt", "Pt", "Pt", "Pt"], "cartesian_positions_angstrom": [[-3.182, 1.629, -13.783], [-8.031, -0.684, -13.711], [-6.857, 3.196, -13.666], [-4.449, 4.318, -13.701], [-13.056, 3.216, -13.559], [-11.825, 0.637, -13.56], [-0.798, 2.748, -13.61], [-5.622, 0.584, -13.652], [-2.018, 5.477, -13.557], [-9.278, 1.931, -13.506], [-10.39, -2.164, -13.323], [-12.462, -1.539, -11.944], [-9.85, -0.028, -11.875], [-11.337, 2.424, -11.61], [-1.71, 0.891, -11.7], [-7.935, 4.597, -11.616], [-0.39, 4.436, -11.604], [-4.36, 2.112, -11.598], [-7.206, 2.012, -11.378], [-3.421, 4.72, -11.444], [-5.718, -0.343, -11.319], [-5.712, 3.914, -10.724], [-2.037, 2.975, -10.688], [-9.316, 2.987, -10.667], [-11.828, 0.282, -10.569], [-13.334, 3.267, -10.582], [-7.948, -0.01, -10.462], [-3.569, 0.177, -10.48], [-5.757, 3.418, -8.354], [-1.936, 3.284, -8.309], [-9.581, 3.312, -8.306], [-11.577, 0.016, -8.244], [-13.441, 3.32, -8.237], [-7.73, 0.002, -8.152], [-3.81, 0.03, -8.166], [-11.511, -2.231, -7.499], [-5.773, 1.172, -7.504], [-3.83, 4.434, -7.479], [-0.038, 4.425, -7.467], [-7.684, 4.425, -7.458], [-9.656, 1.124, -7.446], [-1.88, 1.116, -7.429], [-7.693, 4.442, -5.104], [-3.846, 4.442, -5.104], [-5.77, 1.11, -5.104], [0.0, 4.442, -5.104], [-1.923, 1.11, -5.104], [-9.616, 1.11, -5.104], [-11.539, -2.221, -5.104], [-5.77, -1.11, -4.318], [-1.923, 5.552, -4.318], [-3.846, 2.221, -4.318], [-11.539, 2.221, -4.318], [0.0, 2.221, -4.318], [-7.693, 2.221, -4.318], [-9.616, -1.11, -4.318], [-5.77, -1.11, -1.963], [-1.923, 5.552, -1.963], [-3.846, 2.221, -1.963], [-11.539, 2.221, -1.963], [0.0, 2.221, -1.963], [-7.693, 2.221, -1.963], [-9.616, -1.11, -1.963], [-3.846, 0.0, -1.178], [0.0, 6.662, -1.178], [-1.923, 3.331, -1.178], [-9.616, 3.331, -1.178], [-11.539, 0.0, -1.178], [-5.77, 3.331, -1.178], [-7.693, 0.0, -1.178], [-3.846, 0.0, 1.178], [0.0, 6.662, 1.178], [-1.923, 3.331, 1.178], [-9.616, 3.331, 1.178], [-11.539, 0.0, 1.178], [-5.77, 3.331, 1.178], [-7.693, 0.0, 1.178], [-1.923, 1.11, 1.963], [-11.539, -2.221, 1.963], [0.0, 4.442, 1.963], [-7.693, 4.442, 1.963], [-9.616, 1.11, 1.963], [-3.846, 4.442, 1.963], [-5.77, 1.11, 1.963], [-1.923, 1.11, 4.318], [-11.539, -2.221, 4.318], [0.0, 4.442, 4.318], [-7.693, 4.442, 4.318], [-9.616, 1.11, 4.318], [-3.846, 4.442, 4.318], [-5.77, 1.11, 4.318], [0.0, 2.221, 5.104], [-9.616, -1.11, 5.104], [-11.539, 2.221, 5.104], [-5.77, -1.11, 5.104], [-7.693, 2.221, 5.104], [-1.923, 5.552, 5.104], [-3.846, 2.221, 5.104], [-9.648, -1.111, 7.414], [-3.86, 2.211, 7.463], [-1.89, 5.53, 7.475], [-7.742, 2.299, 7.458], [-11.515, 2.261, 7.472], [-5.764, -1.151, 7.499], [-13.481, -1.166, 7.519], [-7.729, 0.042, 8.059], [-11.548, 0.016, 8.169], [-3.822, -0.015, 8.223], [-1.944, 3.313, 8.274], [-5.791, 3.261, 8.324], [-9.644, 3.417, 8.363], [-13.428, 3.253, 8.375], [-7.918, 0.148, 10.34], [-11.426, 0.042, 10.488], [-3.708, 0.059, 10.575], [-2.06, 3.404, 10.65], [-5.919, 2.852, 10.695], [-9.618, 3.871, 10.753], [-13.197, 2.868, 10.772], [-7.301, 4.717, 11.247], [-1.157, 1.411, 11.52], [-1.941, 5.53, 11.491], [-5.919, 0.443, 11.476], [-3.793, 2.159, 11.57], [-4.6, 4.746, 11.576], [-8.133, 2.15, 11.567], [-11.012, 2.082, 11.687], [-9.584, -0.514, 11.832], [-11.91, -1.973, 11.73], [-13.309, 0.47, 11.815], [-2.683, 0.757, 13.59], [-10.124, 3.831, 13.647], [-6.405, 2.209, 13.615], [-11.361, -0.046, 13.705], [-12.566, 2.587, 13.728], [-5.178, -0.528, 13.728], [-3.932, 3.529, 13.754], [-0.25, 2.011, 13.784], [-8.924, 1.11, 13.761], [-7.672, -1.634, 13.72], [-1.488, 4.665, 13.828], [-8.254, 3.035, 15.361], [-7.024, 0.301, 15.394], [-5.818, 4.216, 15.391], [-10.719, 1.88, 15.464], [-9.5, -0.883, 15.355], [-13.126, 0.618, 15.476], [-11.916, -2.108, 15.441], [-2.135, 2.718, 15.45], [-0.92, 0.036, 15.416], [-4.566, 1.497, 15.31], [-3.357, 5.483, 15.416], [-7.662, -1.639, 17.131], [-6.399, 2.251, 17.13], [-5.2, -0.444, 17.142], [-10.072, 3.833, 17.162], [-8.854, 1.058, 17.146], [-12.56, 2.62, 17.186], [-11.282, -0.138, 17.18], [-1.531, 4.712, 17.163], [-0.291, 1.981, 17.18], [-3.985, 3.475, 17.141], [-2.769, 0.771, 17.165], [-8.24, 3.035, 18.856], [-7.013, 0.296, 18.898], [-5.797, 4.242, 18.854], [-10.708, 1.856, 18.881], [-9.472, -0.897, 18.925], [-13.168, 0.644, 18.884], [-11.942, -2.08, 18.921], [-2.146, 2.742, 18.88], [-0.93, 0.029, 18.899], [-4.574, 1.504, 18.899], [-3.357, 5.447, 18.876], [-7.6, -1.686, 20.608], [-6.39, 2.294, 20.598], [-5.138, -0.507, 20.646], [-10.093, 3.803, 20.604], [-8.869, 1.106, 20.569], [-12.571, 2.604, 20.629], [-11.359, -0.073, 20.602], [-1.537, 4.709, 20.649], [-0.351, 2.008, 20.637], [-3.943, 3.467, 20.641], [-2.75, 0.742, 20.659], [-8.246, 3.032, 22.336], [-7.023, 0.33, 22.278], [-5.766, 4.188, 22.382], [-10.704, 1.878, 22.347], [-9.492, -0.848, 22.266], [-13.188, 0.649, 22.407], [-11.952, -2.038, 22.322], [-2.13, 2.715, 22.442], [-0.936, 0.023, 22.411], [-4.578, 1.461, 22.374], [-3.3, 5.356, 22.481]]}}, {"contact_face": "(001)", "contact_strains_percent": [-1.0, -4.7], "area_angstrom2": 76.9, "formula": "Pt53Si96Zn40", "electron_barrier_eV": 0.44, "hole_barrier_eV": 0.68, "interface_energy_J_per_m2": 0.06, "rough_electron_barriers_at_the_semiconductors_upper_and_lower_faces_from_the_field_in_its_middle_eV": [0.61, 0.28], "depth_of_the_deepest_atom_whose_bonding_differs_from_the_bulks_angstrom": 3.9, "k_mesh": [4, 4, 1], "largest_force_eV_per_angstrom": 0.075, "relaxation_settled": true, "thickest_mixed_layer_angstrom": 0.9, "contact_atoms": 93, "contact_atoms_over_3.6_angstrom_from_the_semiconductors": 59, "structure_from_the_learned_potential": {"lattice_angstrom": [[-7.693, 0.0, 0.0], [1.923, -9.993, 0.0], [-0.607, 3.266, 42.161]], "species": ["Zn", "Zn", "Zn", "Zn", "Zn", "Zn", "Zn", "Zn", "Zn", "Zn", "Pt", "Pt", "Pt", "Pt", "Pt", "Pt", "Pt", "Pt", "Pt", "Pt", "Si", "Si", "Si", "Si", "Si", "Si", "Pt", "Si", "Si", "Si", "Si", "Si", "Si", "Si", "Si", "Si", "Si", "Si", "Si", "Si", "Si", "Si", "Si", "Si", "Si", "Si", "Si", "Si", "Si", "Si", "Si", "Si", "Si", "Si", "Si", "Si", "Si", "Si", "Si", "Si", "Si", "Si", "Si", "Si", "Si", "Si", "Si", "Si", "Si", "Si", "Si", "Si", "Si", "Si", "Si", "Si", "Si", "Si", "Si", "Si", "Si", "Si", "Si", "Si", "Si", "Si", "Si", "Si", "Si", "Si", "Si", "Si", "Si", "Si", "Si", "Si", "Si", "Si", "Si", "Si", "Si", "Si", "Si", "Si", "Si", "Si", "Si", "Si", "Si", "Si", "Si", "Pt", "Pt", "Si", "Si", "Si", "Si", "Si", "Si", "Pt", "Pt", "Pt", "Pt", "Pt", "Pt", "Pt", "Pt", "Pt", "Pt", "Zn", "Zn", "Zn", "Zn", "Zn", "Zn", "Zn", "Zn", "Zn", "Zn", "Pt", "Pt", "Pt", "Pt", "Pt", "Pt", "Pt", "Pt", "Pt", "Pt", "Zn", "Zn", "Zn", "Zn", "Zn", "Zn", "Zn", "Zn", "Zn", "Zn", "Pt", "Pt", "Pt", "Pt", "Pt", "Pt", "Pt", "Pt", "Pt", "Pt", "Zn", "Zn", "Zn", "Zn", "Zn", "Zn", "Zn", "Zn", "Zn", "Zn", "Pt", "Pt", "Pt", "Pt", "Pt", "Pt", "Pt", "Pt", "Pt", "Pt"], "cartesian_positions_angstrom": [[-5.178, -0.019, -14.042], [-1.296, -0.018, -14.036], [-1.354, -7.978, -13.949], [-5.211, -4.035, -13.922], [0.558, -6.006, -13.922], [-3.289, -6.004, -13.915], [-5.184, -7.991, -13.935], [-1.372, -4.025, -13.908], [-3.255, -2.05, -13.927], [-7.133, -2.036, -13.918], [-3.234, -0.03, -12.258], [0.604, -8.044, -12.165], [-5.197, -2.006, -12.105], [-3.286, -8.039, -12.088], [-7.048, -0.026, -12.106], [-1.348, -1.946, -12.015], [0.497, -4.021, -11.884], [-1.422, -5.99, -11.827], [-3.332, -4.024, -11.832], [-5.258, -5.983, -11.803], [-4.999, -0.047, -10.68], [0.813, -10.007, -10.552], [-5.301, -3.744, -10.538], [0.484, -6.336, -10.514], [-1.428, -3.725, -10.515], [-3.356, -6.338, -10.481], [-0.962, -8.523, -9.814], [-4.106, -0.053, -8.39], [-0.117, -0.076, -8.327], [-5.642, -3.408, -8.24], [0.094, -6.664, -8.222], [-1.787, -3.398, -8.227], [-3.734, -6.675, -8.199], [-0.067, -8.946, -7.516], [-3.75, -2.242, -7.512], [0.106, -2.259, -7.481], [-3.98, -8.911, -7.468], [-5.659, -5.587, -7.416], [-1.829, -5.582, -7.404], [0.0, -2.221, -5.104], [0.0, -8.883, -5.104], [-3.846, -2.221, -5.104], [-3.846, -8.883, -5.104], [-5.77, -5.552, -5.104], [-1.923, -5.552, -5.104], [-5.77, -1.11, -4.318], [-5.77, -7.773, -4.318], [-1.923, -1.11, -4.318], [-1.923, -7.773, -4.318], [-3.846, -4.442, -4.318], [0.0, -4.442, -4.318], [-5.77, -1.11, -1.963], [-5.77, -7.773, -1.963], [-1.923, -1.11, -1.963], [-1.923, -7.773, -1.963], [-3.846, -4.442, -1.963], [0.0, -4.442, -1.963], [-3.846, 0.0, -1.178], [-3.846, -6.662, -1.178], [0.0, 0.0, -1.178], [0.0, -6.662, -1.178], [-1.923, -3.331, -1.178], [-5.77, -3.331, -1.178], [-3.846, 0.0, 1.178], [-3.846, -6.662, 1.178], [0.0, 0.0, 1.178], [0.0, -6.662, 1.178], [-1.923, -3.331, 1.178], [-5.77, -3.331, 1.178], [0.0, -8.883, 1.963], [-1.923, -5.552, 1.963], [-3.846, -8.883, 1.963], [-5.77, -5.552, 1.963], [0.0, -2.221, 1.963], [-3.846, -2.221, 1.963], [0.0, -8.883, 4.318], [-1.923, -5.552, 4.318], [-3.846, -8.883, 4.318], [-5.77, -5.552, 4.318], [0.0, -2.221, 4.318], [-3.846, -2.221, 4.318], [-5.77, -7.773, 5.104], [0.0, -4.442, 5.104], [-1.923, -7.773, 5.104], [-3.846, -4.442, 5.104], [-5.77, -1.11, 5.104], [-1.923, -1.11, 5.104], [-5.775, -1.13, 7.428], [-1.928, -1.111, 7.439], [-3.847, -4.449, 7.461], [-0.01, -4.47, 7.47], [-5.773, -7.741, 7.484], [-1.935, -7.762, 7.495], [-5.762, -9.99, 8.16], [-3.864, -0.018, 8.199], [-5.779, -3.347, 8.217], [-1.926, -3.33, 8.228], [-3.851, -6.64, 8.332], [-0.013, -6.672, 8.356], [-5.766, -9.974, 10.48], [-3.863, -0.026, 10.537], [-5.78, -3.34, 10.559], [-1.918, -3.296, 10.576], [-0.022, -6.712, 10.77], [-3.856, -6.576, 10.776], [-3.853, -8.892, 11.283], [0.017, -2.179, 11.303], [-3.866, -2.239, 11.375], [-0.004, -9.026, 11.393], [-1.899, -5.456, 11.511], [-5.829, -5.484, 11.516], [-3.869, -7.763, 13.27], [-1.898, -0.017, 13.48], [-0.1, -2.034, 13.639], [-3.894, -2.366, 13.738], [-5.88, -4.991, 13.854], [-1.908, -5.009, 13.855], [-1.93, -8.786, 14.192], [-5.804, -8.768, 14.212], [-5.896, -2.758, 14.918], [-1.915, -2.776, 14.945], [-3.899, -4.684, 15.142], [-0.048, -4.774, 15.332], [-2.008, -6.734, 15.466], [-5.769, -6.726, 15.469], [-3.895, -0.806, 15.543], [-0.034, -0.765, 15.654], [-3.872, -8.778, 15.827], [-0.049, -8.675, 15.884], [-3.878, -2.796, 17.3], [-0.038, -2.808, 17.308], [-1.978, -4.725, 17.318], [-5.79, -4.724, 17.319], [-0.04, -6.647, 17.393], [-3.882, -6.697, 17.397], [-5.786, -0.836, 17.409], [-1.982, -0.805, 17.42], [-5.792, -8.741, 17.553], [-1.975, -8.745, 17.56], [-5.802, -6.72, 19.207], [-5.8, -2.775, 19.139], [-0.035, -4.733, 19.135], [-1.962, -6.719, 19.211], [-3.883, -8.751, 19.262], [-0.035, -0.796, 19.189], [-1.961, -2.772, 19.138], [-3.881, -4.735, 19.123], [-0.034, -8.742, 19.239], [-3.882, -0.791, 19.21], [-3.884, -6.735, 21.008], [-3.881, -2.763, 20.994], [-5.804, -4.74, 20.991], [-0.031, -6.735, 21.005], [-1.952, -8.751, 21.022], [-5.81, -0.768, 21.006], [-0.036, -2.76, 20.989], [-1.959, -4.738, 20.989], [-5.81, -8.753, 21.021], [-1.953, -0.762, 21.003], [-5.801, -6.746, 22.812], [-5.804, -2.752, 22.802], [-0.034, -4.746, 22.797], [-1.954, -6.746, 22.802], [-3.879, -8.752, 22.814], [-0.034, -0.759, 22.818], [-1.956, -2.751, 22.802], [-3.878, -4.746, 22.8], [-0.033, -8.751, 22.821], [-3.88, -0.758, 22.816], [-3.868, -6.748, 24.604], [-3.883, -2.744, 24.617], [-5.803, -4.737, 24.609], [-0.031, -6.744, 24.604], [-1.959, -8.754, 24.622], [-5.806, -0.755, 24.627], [-0.036, -2.746, 24.621], [-1.956, -4.739, 24.613], [-5.798, -8.758, 24.62], [-1.96, -0.756, 24.624], [-5.79, -6.749, 26.38], [-5.804, -2.742, 26.449], [-0.028, -4.734, 26.418], [-1.942, -6.747, 26.389], [-3.879, -8.762, 26.439], [-0.04, -0.76, 26.462], [-1.963, -2.743, 26.446], [-3.881, -4.735, 26.422], [-0.027, -8.758, 26.431], [-3.88, -0.756, 26.462]]}, "structure_relaxed_in_r2scan": {"lattice_angstrom": [[-7.693, 0.0, 0.0], [1.923, -9.993, 0.0], [-0.584, 3.253, 42.106]], "species": ["Zn", "Zn", "Zn", "Zn", "Zn", "Zn", "Zn", "Zn", "Zn", "Zn", "Pt", "Pt", "Pt", "Pt", "Pt", "Pt", "Pt", "Pt", "Pt", "Pt", "Si", "Si", "Si", "Si", "Si", "Si", "Pt", "Si", "Si", "Si", "Si", "Si", "Si", "Si", "Si", "Si", "Si", "Si", "Si", "Si", "Si", "Si", "Si", "Si", "Si", "Si", "Si", "Si", "Si", "Si", "Si", "Si", "Si", "Si", "Si", "Si", "Si", "Si", "Si", "Si", "Si", "Si", "Si", "Si", "Si", "Si", "Si", "Si", "Si", "Si", "Si", "Si", "Si", "Si", "Si", "Si", "Si", "Si", "Si", "Si", "Si", "Si", "Si", "Si", "Si", "Si", "Si", "Si", "Si", "Si", "Si", "Si", "Si", "Si", "Si", "Si", "Si", "Si", "Si", "Si", "Si", "Si", "Si", "Si", "Si", "Si", "Si", "Si", "Si", "Si", "Si", "Pt", "Pt", "Si", "Si", "Si", "Si", "Si", "Si", "Pt", "Pt", "Pt", "Pt", "Pt", "Pt", "Pt", "Pt", "Pt", "Pt", "Zn", "Zn", "Zn", "Zn", "Zn", "Zn", "Zn", "Zn", "Zn", "Zn", "Pt", "Pt", "Pt", "Pt", "Pt", "Pt", "Pt", "Pt", "Pt", "Pt", "Zn", "Zn", "Zn", "Zn", "Zn", "Zn", "Zn", "Zn", "Zn", "Zn", "Pt", "Pt", "Pt", "Pt", "Pt", "Pt", "Pt", "Pt", "Pt", "Pt", "Zn", "Zn", "Zn", "Zn", "Zn", "Zn", "Zn", "Zn", "Zn", "Zn", "Pt", "Pt", "Pt", "Pt", "Pt", "Pt", "Pt", "Pt", "Pt", "Pt"], "cartesian_positions_angstrom": [[-5.179, -0.012, -14.032], [-1.323, -0.01, -14.026], [-1.38, -7.962, -13.927], [-5.239, -4.045, -13.912], [0.526, -5.998, -13.904], [-3.319, -5.994, -13.912], [-5.217, -7.969, -13.914], [-1.399, -4.022, -13.898], [-3.285, -2.048, -13.904], [-7.155, -2.046, -13.899], [-3.247, -0.006, -12.216], [0.559, -8.038, -12.126], [-5.218, -1.998, -12.112], [-3.301, -8.043, -12.078], [-7.067, -0.005, -12.134], [-1.377, -1.937, -12.024], [0.475, -4.016, -11.865], [-1.451, -5.989, -11.848], [-3.359, -4.02, -11.82], [-5.285, -5.978, -11.87], [-5.049, -0.065, -10.698], [0.872, -10.061, -10.544], [-5.321, -3.72, -10.533], [0.468, -6.283, -10.539], [-1.451, -3.712, -10.518], [-3.409, -6.313, -10.518], [-0.873, -8.624, -9.772], [-4.122, -0.087, -8.419], [-0.091, -0.088, -8.305], [-5.637, -3.416, -8.236], [0.119, -6.668, -8.237], [-1.787, -3.4, -8.228], [-3.718, -6.671, -8.223], [-0.035, -8.952, -7.5], [-3.749, -2.241, -7.51], [0.114, -2.27, -7.47], [-3.956, -8.912, -7.477], [-5.647, -5.596, -7.423], [-1.811, -5.588, -7.412], [0.0, -2.221, -5.104], [0.0, -8.883, -5.104], [-3.846, -2.221, -5.104], [-3.846, -8.883, -5.104], [-5.77, -5.552, -5.104], [-1.923, -5.552, -5.104], [-5.77, -1.11, -4.318], [-5.77, -7.773, -4.318], [-1.923, -1.11, -4.318], [-1.923, -7.773, -4.318], [-3.846, -4.442, -4.318], [0.0, -4.442, -4.318], [-5.77, -1.11, -1.963], [-5.77, -7.773, -1.963], [-1.923, -1.11, -1.963], [-1.923, -7.773, -1.963], [-3.846, -4.442, -1.963], [0.0, -4.442, -1.963], [-3.846, 0.0, -1.178], [-3.846, -6.662, -1.178], [0.0, 0.0, -1.178], [0.0, -6.662, -1.178], [-1.923, -3.331, -1.178], [-5.77, -3.331, -1.178], [-3.846, 0.0, 1.178], [-3.846, -6.662, 1.178], [0.0, 0.0, 1.178], [0.0, -6.662, 1.178], [-1.923, -3.331, 1.178], [-5.77, -3.331, 1.178], [0.0, -8.883, 1.963], [-1.923, -5.552, 1.963], [-3.846, -8.883, 1.963], [-5.77, -5.552, 1.963], [0.0, -2.221, 1.963], [-3.846, -2.221, 1.963], [0.0, -8.883, 4.318], [-1.923, -5.552, 4.318], [-3.846, -8.883, 4.318], [-5.77, -5.552, 4.318], [0.0, -2.221, 4.318], [-3.846, -2.221, 4.318], [-5.77, -7.773, 5.104], [0.0, -4.442, 5.104], [-1.923, -7.773, 5.104], [-3.846, -4.442, 5.104], [-5.77, -1.11, 5.104], [-1.923, -1.11, 5.104], [-5.773, -1.114, 7.432], [-1.925, -1.091, 7.447], [-3.846, -4.419, 7.461], [-0.01, -4.451, 7.479], [-5.768, -7.726, 7.489], [-1.937, -7.744, 7.499], [-5.754, -9.973, 8.178], [-3.867, 0.0, 8.212], [-5.78, -3.324, 8.231], [-1.923, -3.305, 8.245], [-3.851, -6.604, 8.321], [-0.01, -6.655, 8.352], [-5.77, -9.948, 10.506], [-3.862, -0.003, 10.555], [-5.791, -3.306, 10.586], [-1.924, -3.278, 10.605], [-0.019, -6.664, 10.768], [-3.856, -6.559, 10.741], [-3.851, -8.852, 11.264], [0.002, -2.149, 11.35], [-3.871, -2.216, 11.408], [-0.008, -8.965, 11.363], [-1.906, -5.441, 11.519], [-5.817, -5.456, 11.52], [-3.86, -7.788, 13.293], [-1.896, 0.022, 13.441], [-0.063, -2.139, 13.704], [-3.896, -2.412, 13.772], [-5.867, -5.028, 13.866], [-1.901, -5.036, 13.867], [-1.916, -8.789, 14.185], [-5.805, -8.766, 14.189], [-5.866, -2.783, 14.994], [-1.916, -2.784, 14.998], [-3.886, -4.723, 15.151], [-0.04, -4.788, 15.332], [-1.99, -6.773, 15.475], [-5.776, -6.768, 15.48], [-3.881, -0.794, 15.516], [-0.029, -0.749, 15.61], [-3.868, -8.798, 15.832], [-0.042, -8.706, 15.882], [-3.875, -2.815, 17.285], [-0.038, -2.819, 17.293], [-1.973, -4.736, 17.311], [-5.785, -4.727, 17.31], [-0.039, -6.653, 17.369], [-3.879, -6.692, 17.361], [-5.782, -0.863, 17.376], [-1.98, -0.848, 17.38], [-5.787, -8.758, 17.553], [-1.973, -8.765, 17.556], [-5.801, -6.743, 19.173], [-5.802, -2.778, 19.128], [-0.031, -4.748, 19.12], [-1.961, -6.741, 19.181], [-3.881, -8.761, 19.271], [-0.035, -0.798, 19.164], [-1.96, -2.78, 19.134], [-3.882, -4.754, 19.116], [-0.033, -8.759, 19.244], [-3.88, -0.791, 19.192], [-3.881, -6.742, 20.983], [-3.882, -2.77, 20.972], [-5.806, -4.757, 20.963], [-0.031, -6.744, 20.976], [-1.952, -8.764, 21.018], [-5.81, -0.778, 20.983], [-0.032, -2.762, 20.968], [-1.958, -4.752, 20.961], [-5.808, -8.767, 21.015], [-1.95, -0.771, 20.983], [-5.801, -6.754, 22.782], [-5.803, -2.76, 22.777], [-0.037, -4.751, 22.759], [-1.955, -6.752, 22.775], [-3.881, -8.759, 22.807], [-0.033, -0.768, 22.799], [-1.957, -2.76, 22.777], [-3.881, -4.755, 22.765], [-0.032, -8.758, 22.81], [-3.878, -0.768, 22.797], [-3.869, -6.753, 24.572], [-3.884, -2.76, 24.594], [-5.806, -4.75, 24.579], [-0.027, -6.749, 24.569], [-1.958, -8.758, 24.602], [-5.804, -0.76, 24.597], [-0.036, -2.761, 24.589], [-1.959, -4.748, 24.584], [-5.803, -8.764, 24.603], [-1.958, -0.762, 24.595], [-5.79, -6.753, 26.35], [-5.811, -2.753, 26.401], [-0.034, -4.745, 26.389], [-1.941, -6.749, 26.348], [-3.88, -8.766, 26.412], [-0.043, -0.767, 26.42], [-1.962, -2.749, 26.407], [-3.884, -4.747, 26.394], [-0.033, -8.761, 26.412], [-3.883, -0.762, 26.418]]}}], "notes_on_the_results": {"notes": ["a negative interface energy may mean that the two crystals gain by reacting, or may come from where a free chemical potential was put in its range. The barrier is that of the arrangements found, and another search could give a different one", "the search could add or remove atoms at the chemical potentials given, as if from a reservoir, and the interface energy includes what that gained; had the two crystals been their only source, with pure elements left over, the same cells would give 0.77 J/m², or less if those elements reacted in turn"]}, "run_times": ["structure search with the learned potential PET-MAD, 4 runs (80 to 196 atoms): 540 to 1,239 s each on 16 vCPUs (AMD EPYC, Intel Xeon).", "r²SCAN relaxation in our DFT code, 3 runs (80 to 196 atoms): 70 to 430 s each on 16 vCPUs (Intel Xeon).", "r²SCAN single point in our DFT code (80 atoms): 194 s on 16 vCPUs (AMD EPYC).", "r²SCAN single point in our DFT code (196 atoms): 160 s on 16 vCPUs (AMD EPYC).", "r²SCAN single point in our DFT code (189 atoms): 254 s on 60 vCPUs (Intel Xeon)."]}